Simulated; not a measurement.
{"formula": "C9H11Cd2NO13", "space_group": "P-1", "property": "spin–orbit splittings at the band edges", "method": {"name": "r²SCAN with spin–orbit coupling", "program": "dft", "known_error": "In our tests on 11 semiconductors with no atom heavier than tellurium, r²SCAN's split-off energies were typically 5% under the measured ones (in Carrier and Wei, arXiv:cond-mat/0403409), while its gaps are usually too narrow, and its spin splittings have had only one test against measurement (Sakano et al., arXiv:1205.3005)."}, "notes": ["The bands, and so the gap, were made self-consistent with spin–orbit coupling, with no atom moved.", "The crystal has an inversion, which with time reversal keeps every level twofold, so no band's spins are split.", "Coordinates of k are in the reciprocal axes of the conventional cell.", "The remaining notes are on the crystal's structure and ground state.", "The gap in r²SCAN+rVV10 is typically 20 to 30% too narrow, by our tests."], "values": {"r²SCAN_gap_without_the_coupling_eV": 3.29, "r²SCAN_gap_with_the_coupling_eV": 3.29, "valence_top_at": "zone-boundary point k = (0, 0.5, −0.5)", "conduction_bottom_at": "zone-boundary point k = (0.5, 0, 0.5)", "valence_spin_splitting_meV": 0, "valence_spin_splitting_coefficient_α_eV_Å": 0, "conduction_spin_splitting_meV": 0, "conduction_spin_splitting_coefficient_α_eV_Å": 0}, "structure": {"cell": {"a": 8.226, "b": 8.444, "c": 11.397, "alpha": 89.91, "beta": 69.97, "gamma": 67.08}, "sites": [["N", "2i", 0.238, 0.4476, 0.0107], ["H", "2i", 0.0182, 0.2031, 0.5582], ["H", "2i", 0.0043, 0.2875, 0.4311], ["H", "2i", 0.0321, 0.0349, 0.7181], ["H", "2i", 0.1643, 0.1334, 0.682], ["H", "2i", 0.2143, 0.8496, 0.8477], ["H", "2i", 0.2107, 0.3183, 0.5037], ["H", "2i", 0.2838, 0.9035, 0.5177], ["H", "2i", 0.3846, 0.8926, 0.3705], ["H", "2i", 0.4109, 0.2546, 0.5181], ["H", "2i", 0.4097, 0.1403, 0.3154], ["H", "2i", 0.4575, 0.0095, 0.8007], ["Cd", "2i", 0.2666, 0.1987, 0.1115], ["Cd", "2i", 0.353, 0.5576, 0.4034], ["C", "2i", 0.1838, 0.6125, 0.7129], ["C", "2i", 0.2075, 0.5976, 0.8376], ["C", "2i", 0.2124, 0.2937, 0.8444], ["C", "2i", 0.2156, 0.4539, 0.9005], ["C", "2i", 0.2221, 0.7353, 0.8931], ["C", "2i", 0.2455, 0.7268, 0.0083], ["C", "2i", 0.2565, 0.5773, 0.063], ["C", "2i", 0.2599, 0.8784, 0.0643], ["C", "2i", 0.3019, 0.5493, 0.1795], ["O", "2i", 0.0219, 0.6882, 0.4781], ["O", "2i", 0.0199, 0.6735, 0.7115], ["O", "2i", 0.113, 0.9961, 0.1429], ["O", "2i", 0.1239, 0.0556, 0.6446], ["O", "2i", 0.2023, 0.2952, 0.7372], ["O", "2i", 0.2268, 0.1694, 0.9075], ["O", "2i", 0.312, 0.4119, 0.225], ["O", "2i", 0.345, 0.2932, 0.4589], ["O", "2i", 0.333, 0.6661, 0.2249], ["O", "2i", 0.3338, 0.5765, 0.6156], ["O", "2i", 0.3792, 0.8229, 0.4395], ["O", "2i", 0.4107, 0.0524, 0.2588], ["O", "2i", 0.4148, 0.8925, 0.0201]], "relaxed_in": "r²SCAN+rVV10", "starting_structure": "a measured one from the Crystallography Open Database"}, "ground_state": {"method": "r²SCAN+rVV10", "program": "dft", "energy_above_hull_meV_per_atom": 102, "magnetic_order": "none"}, "notes_on_the_results": {"notes": ["Without the coupling, neither edge is a threefold level that lies clear of the other bands, so no split-off energy is given."]}, "run_times": {"this_property": ["r²SCAN single point, 2 runs (72 atoms): 13 s (18 k-points) and 24 s (60 k-points) on 16 vCPUs (AMD EPYC).", "r²SCAN single point with band energies, 3 runs (72 atoms, 18 k-points): from 15 s (bands at 15 k-points) to 48 s (bands at 84 k-points) on 16 vCPUs (AMD EPYC), summing to 93 s.", "r²SCAN+SOC single point with band energies (72 atoms, 18 k-points, with a search for the band edges over many further k-points): 53 s on 16 vCPUs (AMD EPYC).", "Together these used 49 vCPU-minutes."]}}